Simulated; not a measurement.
{"material": "amorphous B₀.₉Al₀.₁O₁.₅ on GaN", "family": "amorphous insulators on GaN and silicon carbide", "design": {"channel": "GaN", "host": "B", "guest": "Al", "share": 0.1, "nitrogen": 0}, "what": "one cell of amorphous B₀.₉Al₀.₁O₁.₅", "formula": "Al5B47O78", "method": "Quenched from the melt with the learned potential PET-MAD, which also gave the vibrations, and relaxed with its cell in r²SCAN (our DFT code). The gap with vibrations is from one snapshot, so its difference from the gap at rest is noisy. A gap is at Γ. It passes over one filled level for every 20 anions, and up to as many empty ones that are spread over fewer than ten atoms. The optical permittivity is from r²SCAN in VASP.", "check_against_measurements": {"summary": "Barriers for holes were compared with 18 photoemission values from three groups, mostly of simple oxides on GaN. A change of insulator within one group's values was 0.63 eV off, against 1.03 eV for predicting no change, but among the metal oxides alone it was hardly better than predicting no change. Barriers for electrons failed the same check (1.6 eV off, no better than no change), and oxynitrides, the interface's own dipole and the other properties are unchecked.", "properties": {"barrier for holes": {"bar": "missed, with an error in a change of 0.63 eV, where 0.5 was allowed and predicting no change gives 1.03", "least_change_taken_as_resolved": "0.65 eV"}}, "failed": {"barrier for electrons": "an error in a change of 1.63 eV, against a bar of 0.50 and 1.60 for predicting no change"}}, "known_limit": "Against 12 measured cases on GaN and SiC, ten of this method's conduction edges were within about 0.8 eV, as often high as low. MgO's was about 3 eV too low, and that of an oxide of Al and Ti 1.5 eV too high. So a change in the barrier for electrons between insulators was no better than predicting none.", "caveats": ["By our own rule, a cell is partly crystallised if its cations' strongest Bragg peak is over half a perfect crystal's. Glassy ones have 0.15 to 0.4 of it, and some lie between.", "The hybrid's gaps of these glasses can miss those of real films by about 2 eV either way. Silica's is 9.9 eV against a measured 8.9 (Afanas'ev and Stesmans, 2000), and MgO's barriers on GaN are 2.3 eV for holes and 0.1 for electrons, against a measured 1.2 and 2.8 (Supardan and colleagues, 2019)."], "quench_ps": 14.1, "partly_crystallised": false, "density_g_cm3": 1.729, "optical_permittivity_zz": 2.028, "gap_ev": {"r2scan": 5.949, "hse06": 7.037, "dielectric_dependent_pbe0": 10.222, "dielectric_dependent_pbe0_with_vibrations": 9.278}, "cations": {"Al": {"anions_around": 4.0, "median_bond_angstrom": 1.732}, "B": {"anions_around": 3.0, "median_bond_angstrom": 1.366}}, "largest_force_left_ev_angstrom": 0.045, "structure_from_learned_potential": {"lattice_angstrom": [[12.263, 0.0, 0.0], [0.0, 12.263, 0.0], [0.0, 0.0, 12.263]], "sites_fractional": [["B", 0.3232, 0.6302, 0.675], ["B", 0.844, 0.4677, 0.9978], ["B", 0.4224, 0.8591, 0.0368], ["O", 0.2989, 0.6428, 0.9693], ["O", 0.2768, 0.9561, 0.572], ["Al", 0.9631, 0.5266, 0.2674], ["B", 0.2394, 0.9364, 0.1293], ["B", 0.8691, 0.8744, 0.3155], ["O", 0.44, 0.0412, 0.5293], ["O", 0.4987, 0.8959, 0.9684], ["O", 0.8234, 0.5731, 0.9616], ["B", 0.1677, 0.9304, 0.5607], ["O", 0.6225, 0.2681, 0.6299], ["O", 0.2682, 0.342, 0.7434], ["O", 0.7897, 0.428, 0.0843], ["O", 0.2795, 0.2249, 0.5918], ["O", 0.7861, 0.562, 0.7697], ["B", 0.0442, 0.3044, 0.3371], ["B", 0.3881, 0.6546, 0.0361], ["O", 0.1142, 0.674, 0.0144], ["Al", 0.2923, 0.6503, 0.357], ["O", 0.0345, 0.5649, 0.1517], ["O", 0.5785, 0.5268, 0.4342], ["O", 0.2166, 0.8109, 0.9214], ["O", 0.4991, 0.0292, 0.1679], ["B", 0.5473, 0.2084, 0.396], ["O", 0.8217, 0.0834, 0.106], ["O", 0.2433, 0.6964, 0.6331], ["O", 0.6632, 0.4361, 0.2294], ["B", 0.5475, 0.0345, 0.4945], ["O", 0.5003, 0.2711, 0.4784], ["O", 0.7863, 0.8017, 0.313], ["O", 0.2714, 0.5419, 0.2682], ["B", 0.7915, 0.0148, 0.1897], ["O", 0.1277, 0.9031, 0.4584], ["O", 0.4479, 0.569, 0.0688], ["B", 0.65, 0.0428, 0.7661], ["O", 0.0548, 0.3179, 0.8431], ["O", 0.9911, 0.6175, 0.3762], ["B", 0.334, 0.2944, 0.6578], ["B", 0.8524, 0.0021, 0.7781], ["O", 0.0101, 0.2387, 0.4229], ["B", 0.473, 0.5318, 0.3976], ["B", 0.2088, 0.2892, 0.2091], ["O", 0.1253, 0.2585, 0.273], ["O", 0.5331, 0.7644, 0.8316], ["O", 0.7968, 0.7296, 0.8551], ["B", 0.7583, 0.4695, 0.1863], ["B", 0.0282, 0.9384, 0.4196], ["B", 0.0455, 0.1394, 0.4539], ["O", 0.7547, 0.0333, 0.7309], ["Al", 0.1733, 0.2517, 0.8269], ["B", 0.2772, 0.1995, 0.0325], ["B", 0.292, 0.8875, 0.3162], ["O", 0.8701, 0.9594, 0.2432], ["B", 0.6066, 0.0585, 0.157], ["O", 0.1268, 0.9781, 0.8767], ["O", 0.475, 0.3802, 0.1054], ["B", 0.8192, 0.4638, 0.7305], ["O", 0.4018, 0.6049, 0.4345], ["O", 0.2565, 0.1992, 0.9257], ["O", 0.9571, 0.8614, 0.383], ["O", 0.1559, 0.1473, 0.7222], ["B", 0.6944, 0.3223, 0.696], ["O", 0.3461, 0.4333, 0.973], ["B", 0.73, 0.7188, 0.3552], ["O", 0.5708, 0.9709, 0.7321], ["B", 0.777, 0.8354, 0.8694], ["Al", 0.0772, 0.018, 0.7521], ["O", 0.4158, 0.6673, 0.7195], ["B", 0.7431, 0.1336, 0.0447], ["B", 0.0546, 0.6423, 0.4542], ["O", 0.2351, 0.9474, 0.2367], ["O", 0.4412, 0.4536, 0.3164], ["O", 0.5489, 0.2435, 0.2934], ["B", 0.2472, 0.4843, 0.9573], ["O", 0.6355, 0.13, 0.0769], ["O", 0.1715, 0.4891, 0.0387], ["O", 0.1032, 0.9287, 0.6479], ["O", 0.4087, 0.7583, 0.0751], ["B", 0.4111, 0.0504, 0.1072], ["O", 0.2118, 0.2498, 0.1054], ["O", 0.0515, 0.6657, 0.5673], ["O", 0.5193, 0.8102, 0.6408], ["O", 0.2953, 0.3487, 0.2497], ["O", 0.1575, 0.9306, 0.0598], ["B", 0.523, 0.2853, 0.5848], ["B", 0.5724, 0.8434, 0.8993], ["O", 0.6292, 0.6809, 0.316], ["O", 0.125, 0.1277, 0.5327], ["B", 0.5677, 0.9111, 0.6377], ["B", 0.1633, 0.9074, 0.9475], ["B", 0.7008, 0.1998, 0.8625], ["O", 0.943, 0.0568, 0.7549], ["O", 0.678, 0.8724, 0.9112], ["O", 0.6827, 0.0034, 0.2162], ["B", 0.206, 0.7109, 0.9684], ["B", 0.8044, 0.6193, 0.8635], ["O", 0.6077, 0.9524, 0.5414], ["O", 0.3491, 0.9483, 0.3895], ["O", 0.7681, 0.1845, 0.9497], ["O", 0.2963, 0.7797, 0.3067], ["O", 0.0016, 0.4011, 0.3198], ["O", 0.9997, 0.0461, 0.4145], ["O", 0.7427, 0.6495, 0.4462], ["O", 0.9172, 0.4171, 0.754], ["O", 0.367, 0.142, 0.0749], ["B", 0.3536, 0.9801, 0.4955], ["B", 0.4887, 0.751, 0.7301], ["O", 0.213, 0.4938, 0.8482], ["O", 0.748, 0.4116, 0.6598], ["B", 0.9644, 0.3801, 0.8493], ["O", 0.4392, 0.32, 0.6542], ["O", 0.9203, 0.4032, 0.9486], ["B", 0.6457, 0.6086, 0.4033], ["O", 0.8549, 0.9097, 0.8432], ["B", 0.2639, 0.4573, 0.7588], ["B", 0.4245, 0.4574, 0.0498], ["B", 0.3282, 0.4497, 0.2764], ["Al", 0.5426, 0.3702, 0.2294], ["O", 0.6211, 0.1246, 0.8351], ["O", 0.3527, 0.9452, 0.0806], ["O", 0.8256, 0.536, 0.2418], ["O", 0.1785, 0.6487, 0.4501], ["O", 0.3036, 0.5185, 0.6767], ["B", 0.1853, 0.1687, 0.6139], ["O", 0.5902, 0.1071, 0.424], ["B", 0.1628, 0.6727, 0.5625], ["O", 0.7183, 0.2897, 0.8008], ["B", 0.104, 0.5733, 0.071]]}, "structure_after_r2scan": {"lattice_angstrom": [[12.088, 0.447, -0.617], [0.447, 12.239, 0.468], [-0.617, 0.468, 12.341]], "sites_fractional": [["B", 0.3205, 0.6317, 0.712], ["B", 0.8405, 0.4338, 0.032], ["B", 0.4506, 0.8847, 0.019], ["O", 0.2784, 0.6778, 0.9644], ["O", 0.2751, 0.964, 0.5589], ["Al", 0.9834, 0.5216, 0.2691], ["B", 0.2935, 0.9576, 0.1158], ["B", 0.912, 0.841, 0.2948], ["O", 0.3796, 0.0313, 0.4218], ["O", 0.5384, 0.907, 0.9665], ["O", 0.8553, 0.543, 0.003], ["B", 0.1811, 0.9273, 0.6008], ["O", 0.5774, 0.3343, 0.6264], ["O", 0.2254, 0.3504, 0.7457], ["O", 0.7869, 0.4059, 0.1194], ["O", 0.2239, 0.2482, 0.5898], ["O", 0.7514, 0.5927, 0.8289], ["B", 0.0705, 0.2874, 0.312], ["B", 0.3798, 0.6865, 0.0206], ["O", 0.1018, 0.7068, 0.0289], ["Al", 0.2718, 0.6474, 0.3574], ["O", 0.0504, 0.6012, 0.1786], ["O", 0.593, 0.5617, 0.4327], ["O", 0.1734, 0.8496, 0.9258], ["O", 0.5523, 0.0552, 0.1412], ["B", 0.5247, 0.2145, 0.4217], ["O", 0.8655, 0.0227, 0.0447], ["O", 0.2554, 0.7055, 0.6391], ["O", 0.6881, 0.4393, 0.2712], ["B", 0.489, 0.021, 0.4641], ["O", 0.4562, 0.2676, 0.4907], ["O", 0.8317, 0.771, 0.2766], ["O", 0.2557, 0.5176, 0.3141], ["B", 0.8459, 0.9779, 0.1459], ["O", 0.1048, 0.8739, 0.535], ["O", 0.4487, 0.5995, 0.0625], ["B", 0.6426, 0.0193, 0.7148], ["O", 0.0161, 0.3095, 0.8523], ["O", 0.0116, 0.5647, 0.4019], ["B", 0.2825, 0.3108, 0.6574], ["B", 0.8494, 0.9644, 0.7342], ["O", 0.0175, 0.2106, 0.3711], ["B", 0.4831, 0.5604, 0.3975], ["B", 0.2432, 0.295, 0.2207], ["O", 0.18, 0.257, 0.2972], ["O", 0.5434, 0.7636, 0.8504], ["O", 0.8418, 0.7237, 0.9276], ["B", 0.7711, 0.4648, 0.2111], ["B", 0.0366, 0.911, 0.4431], ["B", 0.0435, 0.1192, 0.4373], ["O", 0.7413, 0.9802, 0.6849], ["Al", 0.1422, 0.253, 0.8348], ["B", 0.2824, 0.221, 0.0422], ["B", 0.282, 0.8552, 0.2902], ["O", 0.9273, 0.9176, 0.2117], ["B", 0.6587, 0.0531, 0.1138], ["O", 0.093, 0.0329, 0.8932], ["O", 0.5026, 0.4134, 0.1241], ["B", 0.766, 0.4977, 0.7792], ["O", 0.4046, 0.6297, 0.4263], ["O", 0.2473, 0.2165, 0.9369], ["O", 0.9798, 0.8334, 0.3913], ["O", 0.1204, 0.1652, 0.724], ["B", 0.6503, 0.3624, 0.7084], ["O", 0.3413, 0.455, 0.0014], ["B", 0.7669, 0.7007, 0.3239], ["O", 0.5498, 0.9617, 0.7012], ["B", 0.8055, 0.8217, 0.8739], ["Al", 0.0661, 0.0278, 0.7532], ["O", 0.4156, 0.6564, 0.7676], ["B", 0.782, 0.0848, 0.9801], ["B", 0.0669, 0.6171, 0.471], ["O", 0.3215, 0.9347, 0.2217], ["O", 0.4549, 0.4741, 0.3278], ["O", 0.5582, 0.2633, 0.3332], ["B", 0.2313, 0.49, 0.9803], ["O", 0.6791, 0.1055, 0.0174], ["O", 0.1653, 0.5164, 0.0581], ["O", 0.1646, 0.9429, 0.7031], ["O", 0.4056, 0.792, 0.0435], ["B", 0.4494, 0.078, 0.0928], ["O", 0.2219, 0.2684, 0.1151], ["O", 0.0696, 0.6381, 0.5815], ["O", 0.4959, 0.7869, 0.6555], ["O", 0.3327, 0.354, 0.2493], ["O", 0.1933, 0.9712, 0.063], ["B", 0.4748, 0.3095, 0.5878], ["B", 0.5963, 0.8443, 0.8979], ["O", 0.6554, 0.6853, 0.287], ["O", 0.0857, 0.1238, 0.5451], ["B", 0.5269, 0.8889, 0.6244], ["B", 0.1488, 0.9523, 0.9579], ["B", 0.7074, 0.1767, 0.8068], ["O", 0.93, 0.0232, 0.7009], ["O", 0.7015, 0.8698, 0.8883], ["O", 0.7415, 0.9951, 0.1811], ["B", 0.1823, 0.7458, 0.9739], ["B", 0.8171, 0.618, 0.9202], ["O", 0.5269, 0.9193, 0.5169], ["O", 0.2673, 0.8798, 0.3944], ["O", 0.7943, 0.1245, 0.8773], ["O", 0.262, 0.7563, 0.2581], ["O", 0.02, 0.3831, 0.2731], ["O", 0.0212, 0.0188, 0.4029], ["O", 0.7748, 0.643, 0.4278], ["O", 0.8662, 0.4375, 0.7904], ["O", 0.3875, 0.1711, 0.0854], ["B", 0.3075, 0.9581, 0.457], ["B", 0.4865, 0.7381, 0.756], ["O", 0.1847, 0.4749, 0.875], ["O", 0.6765, 0.468, 0.7132], ["B", 0.9231, 0.3668, 0.8723], ["O", 0.3873, 0.3352, 0.6503], ["O", 0.883, 0.3539, 0.9729], ["B", 0.6676, 0.6217, 0.3873], ["O", 0.8742, 0.8786, 0.8151], ["B", 0.2362, 0.4562, 0.7856], ["B", 0.4322, 0.4866, 0.0644], ["B", 0.3406, 0.4484, 0.2987], ["Al", 0.5615, 0.3875, 0.2576], ["O", 0.6279, 0.1183, 0.7576], ["O", 0.3927, 0.9807, 0.0566], ["O", 0.8406, 0.542, 0.2392], ["O", 0.1748, 0.6679, 0.4556], ["O", 0.288, 0.527, 0.7251], ["B", 0.1424, 0.1826, 0.6163], ["O", 0.555, 0.1038, 0.4526], ["B", 0.1694, 0.682, 0.569], ["O", 0.7038, 0.287, 0.7878], ["B", 0.1037, 0.6058, 0.0906]]}, "run_times": ["r²SCAN and HSE06 on the channel's crystal in our DFT code (4 atoms): 11 s on 16 vCPUs (Intel Xeon).", "melt, quench and vibrations of the glass with PET-MAD, 6 runs (130 atoms): 1,109 to 1,446 s each on 4 vCPUs (Intel Xeon).", "r²SCAN relaxation of the glass in our DFT code, 6 runs (130 atoms): 233 to 2,054 s each on 16 vCPUs (AMD EPYC, Intel Xeon).", "levels of the glass in our DFT code, once with HSE06 and twice with dielectric-dependent PBE0, 6 runs (130 atoms): 219 to 491 s each on 16 vCPUs (AMD EPYC, Intel Xeon).", "melt and quench of the insulator on the channel with PET-MAD, 10 runs (312 atoms): 890 to 2,368 s each on 16 vCPUs (AMD EPYC, Intel Xeon).", "r²SCAN relaxation of the stack in our DFT code, 10 runs (402 atoms): 534 to 1,299 s each on 16 vCPUs (AMD EPYC, Intel Xeon)."]}